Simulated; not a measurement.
{"formula": "LiCo(SO4)F", "space_group": "P-1", "property": "effective masses", "method": {"name": "r²SCAN+U without spin–orbit coupling or phonons, as the bare bands' conductivity masses, averaged over each edge's carriers at 300 K", "program": "The DFT code and BoltzTraP2 26.3.1"}, "notes": ["A carrier's mass is the harmonic mean over directions.", "The distance to the next band is the least at one k-point, among the states within 0.1 eV of the edge.", "The moments are held in their order, which a real crystal may have lost at 300 K. Another order, even of nearly the same energy, can halve or double a heavy mass.", "Values are capped at 50 mₑ. A heavier mass is only rough, and the interpolation's noise can make it far too light.", "These masses can depend strongly on the U, and with the same U two codes differed by a quarter in one of our tests. Real carriers in such a crystal may hop as small polarons, which are left out.", "The remaining notes are on the crystal's structure and ground state.", "In our tests on oxides, the gap in r²SCAN with a U missed measured ones by 0.5 eV on average, and was about as often too wide as too narrow.", "r²SCAN+U can choose the wrong magnetic order, or give one to a crystal that really has none."], "caution": "Some of these results are doubtful; see the notes after them.", "structure": {"cell": {"a": 5.163, "b": 5.433, "c": 7.217, "alpha": 106.47, "beta": 108.25, "gamma": 99.05}, "sites": [["Li", "2i", 0.281, 0.6485, 0.3049], ["Co", "1a", 0, 0, 0], ["Co", "1b", 0, 0, 0.5], ["S", "2i", 0.3231, 0.6441, 0.7525], ["O", "2i", 0.088, 0.646, 0.8292], ["O", "2i", 0.2861, 0.7824, 0.5995], ["O", "2i", 0.3208, 0.3643, 0.6456], ["O", "2i", 0.4027, 0.2314, 0.0729], ["F", "2i", 0.1296, 0.918, 0.2604]], "relaxed_in": "r²SCAN+U (U = 2.3 eV on Co)", "starting_structure": "a calculated one from the Materials Project"}, "values": {"electron_mass_mₑ": "over 50", "electron_masses_by_direction_mₑ": {"at 27° from [101]": "over 50", "at 8° from [11−1]": "over 50", "at 18° from [011]": "over 50"}, "electron_density_of_states_mass_mₑ": 33, "effective_density_of_conduction_states_at_300_K_per_cm3": 4.7e+21, "distance_to_the_next_conduction_band_of_its_spin_eV": 0.01, "hole_mass_mₑ": 7.0, "hole_masses_by_direction_mₑ": {"at 3° from c": 3.4, "at 25° from [110]": 8.4, "along [1−10]": "over 50"}, "hole_density_of_states_mass_mₑ": 6.5, "effective_density_of_valence_states_at_300_K_per_cm3": 4.1e+20, "distance_to_the_next_valence_band_of_its_spin_eV": 0.06}, "ground_state": {"method": "r²SCAN+U", "program": "dft", "energy_above_hull_meV_per_atom": 6, "magnetic_order": "antiferromagnetic"}, "notes_on_the_results": {"notes": ["Electrons: 75 mₑ at 27° from [101], 910 at 8° from [11−1] and 1400 at 18° from [011], with a harmonic mean of 200. Their density-of-states mass, with all bands and valleys, is 32.6 mₑ. At the edge's own wavevector, the next band of its spin lies 0.05 eV higher. Among the states within 0.1 eV of the edge, that vertical distance falls to about 0.01 eV.", "Holes: 3.39 mₑ at 3° from c, 8.37 at 25° from [110] and 67 along [1−10], with a harmonic mean of 6.98. Their density-of-states mass, with all bands and valleys, is 6.48 mₑ. At the edge's own wavevector, the next band of its spin lies 0.20 eV lower. Among the states within 0.1 eV of the edge, that vertical distance falls to about 0.06 eV.", "The magnetic cell is twice as large as the crystal's primitive cell. That folds the bands, so the next band can be the same one, brought from another wavevector."], "on_the_method": {"known_error": "We have no test on magnets or on bands as narrow as its electrons' and holes', whose masses depend strongly on the functional and the U, and whose real carriers often hop as small polarons."}}, "run_times": {"this_property": ["r²SCAN+U single point with band energies, 4 runs (32 atoms, 120 k-points, spin-polarised): from 38 s (bands at 85 k-points) to 2.2 min (bands at 295 k-points) on 16 vCPUs (AMD EPYC), summing to 6.7 min.", "BoltzTraP2, band interpolation and Boltzmann transport (32 atoms, 12 bands, 340 irreducible k-points): 6 s on 4 vCPUs (AMD EPYC).", "Together these used 1.8 vCPU-hours."]}}